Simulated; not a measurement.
{"formula": "La2Pd3Zn2", "space_group": "Cmcm", "property": "optical response and colour of a metal", "method": {"name": "r²SCAN", "program": "dft", "known_error": "In our tests on 21 metals, its reflectance near 633 nm missed the measured one by 4 percentage points in the median, but by 19 to 28 in copper, TiN and AuAl₂, and in an earlier test by 38 in VN."}, "notes": ["The spectrum is that of independent particles, without local fields or spin–orbit coupling. The free electrons' damping isn't calculated, but taken as 0.1 eV. The transitions between bands are smeared by 0.1 eV, and their lifetimes, which would smooth peaks and dips, are left out.", "A reflectance is a flat surface's at normal incidence, and the colour is that of its mirror reflection in daylight. They and ε are means over polarisations. The film is free-standing and has that mean ε, and the sunlight is AM1.5G. The sphere is far smaller than the wavelength, and a value for a range is a mean over photon energy.", "r²SCAN misplaces the f levels of La, so the transitions from or to them are unreliable.", "The lowest plasmon is taken as the first energy at which ε₁ rises through zero with an ε₂ under 2, or under 5 if that zero is sharp. The strongest peak of energy loss can lie far higher. Over 8 eV ε₁ often grazes zero, so the plasmon can be many eV wide, and another zero could have counted. Its energy hasn't been tested against measurement."], "structure": {"cell": {"a": 4.14, "b": 18.957, "c": 7.496}, "sites": [["La", "4c", 0, 0.0655, 0.25], ["La", "4c", 0, 0.8462, 0.25], ["Pd", "4c", 0, 0.2251, 0.25], ["Pd", "8f", 0, 0.434, 0.0593], ["Zn", "8f", 0, 0.3049, 0.5572]], "relaxed_in": "r²SCAN", "starting_structure": "a calculated one from the Alexandria database"}, "values": {"unscreened_plasma_energy_of_free_electrons_eV": 3.22, "least_unscreened_plasma_energy_over_polarisations_eV": 2.97, "polarisation_of_plasmon_and_onset": "along c", "lowest_plasmon_eV": 10.96, "interband_onset_eV": null, "reflectance_percent": {"450 nm": 47, "550 nm": 48, "633 nm": 53, "650 nm": 55}, "permittivity_at_633_nm": {"ε1": -3.4, "ε2": 14}, "interband_ε2": {"0.5 eV": 74, "0.75 eV": 54, "1 eV": 44, "1.25 eV": 30, "1.5 eV": 22, "2 eV": 14, "3 eV": 13, "5 eV": 6.2}, "plasmonic_quality_−ε1/ε2_at_633_nm": 0.24, "colour_CIELAB": {"L*": 75, "a*": 4, "b*": 2, "C*": 4}, "sunlight_absorbed_by_an_opaque_piece_percent": 41, "daylight_through_a_10_nm_film_percent": 32, "width_of_hyperbolic_range_eV": 0.0, "absorption_of_a_small_sphere_in_water_um2_per_um3": {"400 to 700 nm": 18, "700 to 1350 nm": 5.4}, "mean_interband_ε2_from_800_to_2500_nm": 43}, "ground_state": {"method": "r²SCAN", "program": "dft", "energy_above_hull_meV_per_atom": 9, "magnetic_order": "none"}, "notes_on_the_results": {"notes": ["The free electrons' plasma energy is 3.22 eV (3.3 along a, 3.0 along b and 3.3 along c). The plasmon is given for light polarised along c, where the crystal conducts best. With the transitions between bands, the lowest plasmon lies at 10.96 eV, where that polarisation's ε₁ rises through zero and ε₂, with the free electrons' part, is 1.2.", "For light polarised along c, the ε₂ of the transitions between bands is already over 1 at 0.3 eV, the lowest energy that is looked at, so no onset is given. A clear window, in which it stays under 1 just above the plasmon, is looked for only where the plasmon lies under 5 eV.", "At 633 nm, depending on the polarisation, it reflects 52% along a, 51% along b and 57% along c, a contrast of 6 points.", "The absorption of a small sphere of it in water has no strong, clear peak between 0.5 and 5 eV, but rises to 82 μm² per μm³ by 5 eV. The sphere's plasmon needs ε₁ near −3.5 and a small ε₂.", "From 2.09 eV to 3.37 eV, ε₁ is negative for one polarisation and positive for another, and that is the widest of several such stretches. But to count as hyperbolic it has to be larger in size than ε₂ in both, and no such range is 0.05 eV wide. Within that stretch it comes nearest at 2.89 eV, where ε is 2.3 + 13i along a, −2.6 + 15i along b and −1.5 + 13i along c."]}, "run_times": {"this_property": ["r²SCAN single point with independent-particle optics (14 atoms, 240 k-points, 120-point k-mesh for the optics, 265 bands, k·p interpolation between the k-points): 4.9 min on 4 vCPUs (AMD EPYC)."]}}